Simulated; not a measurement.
{"formula": "Ag2MgO4", "space_group": "I4_1/a", "property": "infrared spectrum", "method": {"name": "r²SCAN, from the harmonic vibrations at Γ and the Born charges", "program": "dft", "known_error": "In our tests of r²SCAN on 200 measured infrared and Raman lines of 41 crystals, half of the frequencies were within 1.6% and nine in ten within 7%, soft ones worst, but no intensity was compared with a measurement."}, "notes": ["By symmetry, the optical modes are 3Ag + 4Bg + 4Eg, seen in Raman spectra alone; 6Au + 6Eu, seen in infrared spectra alone; and 6Bu, seen in neither.", "Only a few kinds of bond are examined in naming a mode's motion, so it may also stretch others.", "The lines are at their harmonic, transverse frequencies, and a negative one is imaginary. Stability away from Γ wasn't calculated. Intensities are areas, averaged over directions and for a mole of the formula as it's written. A relative one has the largest as 100, and is null where symmetry forbids the line. Brackets give the direction of the field that is absorbed. Only the main shares of the kinetic energy are given.", "The remaining notes are on the crystal's structure and ground state.", "In our tests on oxides and fluorides of Cu or Ag that is beyond divalent, the gap in r²SCAN was typically 45 to 65% narrower than HSE06's, which may itself be too wide."], "caution": "Some of these results are doubtful; see the notes after them.", "values": {"infrared_active_lines": 12, "strongest_line_cm-1": null, "as_calculated_for_the_unstable_structure": {"strongest_line_cm-1": 596, "its_intensity_km_per_mol": 909, "total_intensity_km_per_mol": 3344, "highest_polar_longitudinal_frequency_cm-1": 650, "lines": [{"frequency_cm-1": -61, "symmetry": "Au (∥ c)", "relative_intensity": 23, "raman_active": false, "kinetic_energy": "Mg 90%"}, {"frequency_cm-1": 27, "symmetry": "Bg", "relative_intensity": null, "raman_active": true, "kinetic_energy": "Mg 92%"}, {"frequency_cm-1": 133, "symmetry": "Bu", "relative_intensity": null, "raman_active": false, "kinetic_energy": "Ag 83%, O 17%"}, {"frequency_cm-1": 142, "symmetry": "Eu (⊥ c)", "relative_intensity": 0, "raman_active": false, "kinetic_energy": "Ag 86%"}, {"frequency_cm-1": 160, "symmetry": "Au (∥ c)", "relative_intensity": 0, "raman_active": false, "kinetic_energy": "Ag 77%, O 22%"}, {"frequency_cm-1": 190, "symmetry": "Eu (⊥ c)", "relative_intensity": 3, "raman_active": false, "kinetic_energy": "Ag 81%"}, {"frequency_cm-1": 191, "symmetry": "Au (∥ c)", "relative_intensity": 0, "raman_active": false, "kinetic_energy": "Ag 96%"}, {"frequency_cm-1": 192, "symmetry": "Bu", "relative_intensity": null, "raman_active": false, "kinetic_energy": "Ag 91%"}, {"frequency_cm-1": 222, "symmetry": "Eg", "relative_intensity": null, "raman_active": true, "kinetic_energy": "O 54%, Mg 46%"}, {"frequency_cm-1": 226, "symmetry": "Ag", "relative_intensity": null, "raman_active": true, "kinetic_energy": "O 100%"}, {"frequency_cm-1": 259, "symmetry": "Eu (⊥ c)", "relative_intensity": 25, "raman_active": false, "kinetic_energy": "Mg 61%, O 20%, Ag 19%"}, {"frequency_cm-1": 276, "symmetry": "Bu", "relative_intensity": null, "raman_active": false, "kinetic_energy": "Ag 93%"}, {"frequency_cm-1": 319, "symmetry": "Bg", "relative_intensity": null, "raman_active": true, "kinetic_energy": "O 93%"}, {"frequency_cm-1": 319, "symmetry": "Eg", "relative_intensity": null, "raman_active": true, "kinetic_energy": "Mg 53%, O 47%"}, {"frequency_cm-1": 367, "symmetry": "Eu (⊥ c)", "relative_intensity": 45, "raman_active": false, "kinetic_energy": "O 75%, Mg 19%"}, {"frequency_cm-1": 371, "symmetry": "Au (∥ c)", "relative_intensity": 6, "raman_active": false, "kinetic_energy": "O 89%"}, {"frequency_cm-1": 403, "symmetry": "Bu", "relative_intensity": null, "raman_active": false, "kinetic_energy": "O 92%"}, {"frequency_cm-1": 465, "symmetry": "Eg", "relative_intensity": null, "raman_active": true, "kinetic_energy": "O 99%", "motion": "stretches Ag–O"}, {"frequency_cm-1": 473, "symmetry": "Bg", "relative_intensity": null, "raman_active": true, "kinetic_energy": "O 99%", "motion": "stretches Ag–O"}, {"frequency_cm-1": 477, "symmetry": "Ag", "relative_intensity": null, "raman_active": true, "kinetic_energy": "O 100%", "motion": "stretches Ag–O"}, {"frequency_cm-1": 509, "symmetry": "Bu", "relative_intensity": null, "raman_active": false, "kinetic_energy": "O 85%", "motion": "stretches Ag–O"}, {"frequency_cm-1": 526, "symmetry": "Eu (⊥ c)", "relative_intensity": 62, "raman_active": false, "kinetic_energy": "O 77%, Ag 22%", "motion": "stretches Ag–O"}, {"frequency_cm-1": 528, "symmetry": "Ag", "relative_intensity": null, "raman_active": true, "kinetic_energy": "O 100%", "motion": "stretches Ag–O"}, {"frequency_cm-1": 542, "symmetry": "Eg", "relative_intensity": null, "raman_active": true, "kinetic_energy": "O 100%", "motion": "stretches Ag–O"}, {"frequency_cm-1": 547, "symmetry": "Au (∥ c)", "relative_intensity": 11, "raman_active": false, "kinetic_energy": "O 75%, Ag 25%", "motion": "stretches Ag–O"}, {"frequency_cm-1": 588, "symmetry": "Bg", "relative_intensity": null, "raman_active": true, "kinetic_energy": "O 100%", "motion": "stretches Ag–O"}, {"frequency_cm-1": 596, "symmetry": "Eu (⊥ c)", "relative_intensity": 100, "raman_active": false, "kinetic_energy": "O 86%", "motion": "stretches Ag–O"}, {"frequency_cm-1": 607, "symmetry": "Au (∥ c)", "relative_intensity": 92, "raman_active": false, "kinetic_energy": "O 85%", "motion": "stretches Ag–O"}, {"frequency_cm-1": 613, "symmetry": "Bu", "relative_intensity": null, "raman_active": false, "kinetic_energy": "O 89%", "motion": "stretches Ag–O"}]}}, "structure": {"origin_choice": 2, "cell": {"a": 5.626, "c": 10.077}, "sites": [["Ag", "8c", 0, 0, 0], ["Mg", "4b", 0, 0.25, 0.625], ["O", "16f", 0.1757, 0.0654, 0.8303]], "relaxed_in": "r²SCAN", "starting_structure": "a calculated one from the Alexandria database"}, "ground_state": {"method": "r²SCAN", "program": "dft", "energy_above_hull_meV_per_atom": 88, "magnetic_order": "none"}, "notes_on_the_results": {"notes": ["The second strongest line, at 607 cm⁻¹, is 92% as strong as the strongest, so a small error could make them change places. No line or strength counts as a value, since the structure is unstable.", "The Born charges, as means over directions and each element's atoms, are 2.03 for Ag, 2.44 for Mg and −1.63 for O. A line's dipole needn't follow from the mean Born charges, since their principal values run from 0.65 to 3.06 for Ag and from −2.61 to −0.86 for O.", "An imaginary frequency means that in r²SCAN the crystal would distort along that vibration. Moving the atoms along the vibration at 61i cm⁻¹ would lower the space group to I4_1."]}, "run_times": {"this_property": ["r²SCAN DFPT Γ-point phonons, permittivity and Born charges with their ground state (14 atoms, 128 k-points, further k-points of its own for the field's response): 36 s on 16 vCPUs (AMD EPYC)."]}}